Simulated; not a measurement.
{"formula": "Y3Mg9Pd2", "space_group": "Immm", "property": "plasma frequency and Fermi velocity", "method": {"name": "r²SCAN", "program": "The DFT code and BoltzTraP2 26.3.1", "known_error": "In our tests on 28 metals, its plasma frequencies missed the measured ones by 13% in the median and were mostly too high, most of all in the magnets Fe and FeSn, at 1.7 and 2.6 times the measured."}, "notes": ["BoltzTraP2 interpolated the bands from 5541 irreducible k-points. The sums over the Fermi surface are at 300 K, without spin–orbit coupling. The plasma frequency is Drude's, unscreened. All electrons are taken to have one mean free path λ, which isn't calculated. Correlations that make electrons heavier are left out."], "structure": {"cell": {"a": 4.908, "b": 10.754, "c": 12.173}, "sites": [["Y", "2a", 0, 0, 0], ["Y", "4i", 0, 0, 0.2998], ["Mg", "2d", 0.5, 0, 0.5], ["Mg", "8l", 0, 0.278, 0.1308], ["Mg", "8l", 0, 0.3626, 0.3686], ["Pd", "4h", 0, 0.1525, 0.5]], "relaxed_in": "r²SCAN", "starting_structure": "a calculated one from the Alexandria database"}, "values": {"plasma_frequency_eV": 3.39, "rms_fermi_velocity_1e5_m_per_s": 3.68, "resistivity_times_mean_free_path_1e-16_ohm_m2": 17.7, "lowest_plasma_frequency_eV": 3.26, "highest_plasma_frequency_eV": 3.6, "resistivity_times_mean_free_path_along_best_axis_1e-16_ohm_m2": 14.6, "resistivity_times_mean_free_path_along_worst_axis_1e-16_ohm_m2": 20.9}, "ground_state": {"method": "r²SCAN", "program": "dft", "energy_above_hull_meV_per_atom": 94, "magnetic_order": "none"}, "notes_on_the_results": {"notes": ["The plasma frequency is 3.60 eV along b, 3.29 along c and 3.26 along a, with a root mean square of 3.39. On their own k-mesh, these sums have 0.74 states per eV and atom at the Fermi level.", "The resistivity times λ is 14.6 × 10⁻¹⁶ Ω m² along b, 18.9 along a and 20.9 along c, with a harmonic mean of 17.7."]}, "run_times": {"this_property": ["r²SCAN single point with band energies, 15 runs (14 atoms, 144 k-points): from 14 s (bands at 54 k-points) to 57 s (bands at 1,385 k-points) on 16 vCPUs, summing to 9.2 min.", "BoltzTraP2, band interpolation and Boltzmann transport, 5 runs (14 atoms, 9 bands): from 3 s (114 irreducible k-points) to 30 s (2,106 irreducible k-points) on 4 vCPUs (AMD EPYC), summing to 50 s.", "BoltzTraP2, band interpolation and Boltzmann transport (14 atoms, 9 bands, 5,541 irreducible k-points): 90 s on 32 vCPUs (AMD EPYC).", "Together these used 3.3 vCPU-hours."]}}